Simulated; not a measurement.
{"formula": "HgPbP14", "space_group": "Pnma", "property": "self-trapping of a carrier as a small polaron", "of": {"carrier": "electron"}, "method": {"name": "r²SCAN supercell at one k-point, searched from several distortions in PBEsol, with the carrier's self-interaction avoided by taking its energy from an orbital of the distorted, neutral cell and its forces from a run with a twentieth of it, and corrected for the cell's size", "program": "VASP 6.6.1, with our DFT code for the permittivities, and pydefect 0.10.1 for the correction", "known_error": "In 34 cases in oxides and halides, of which only three were free holes, it agreed with measurement on whether a carrier traps itself."}, "notes": ["A starting distortion around a single atom was calculated for Pb and Hg, and for no other element.", "Only a few of the crystal's bonds and sites were distorted, so a trap elsewhere isn't ruled out.", "The values leave out spin–orbit coupling."], "caution": "The crystal's structure or ground state is in some doubt; see the notes after the results.", "values": {"trapping_energy_eV": 0.0}, "structure": {"cell": {"a": 13.229, "b": 9.874, "c": 11.041}, "sites": [["Hg", "4c", 0.1851, 0.25, -0.0004], ["Pb", "4c", 0.3256, 0.25, 0.5917], ["P", "4c", 0.0279, 0.25, 0.8395], ["P", "4c", 0.0887, 0.25, 0.3936], ["P", "4c", 0.3276, 0.25, 0.8464], ["P", "4c", 0.4502, 0.25, 0.2233], ["P", "8d", 0.0249, 0.5766, 0.8472], ["P", "8d", 0.0799, 0.5784, 0.4107], ["P", "8d", 0.0598, 0.0831, 0.7128], ["P", "8d", 0.1387, 0.0484, 0.1357], ["P", "8d", 0.1788, 0.0771, 0.326]], "relaxed_in": "r²SCAN", "starting_structure": "a measured one from the Crystallography Open Database"}, "ground_state": {"method": "r²SCAN", "program": "our DFT code", "energy_above_hull_meV_per_atom": 0, "magnetic_order": "none"}, "notes_on_the_results": {"notes": ["The supercell has 64 atoms, and its images lie 9.9 Å apart. In that cell, at one mean-value k-point, away from Γ, VASP relaxed five starting distortions with PBEsol, in which none bound the electron, and then the likeliest of them with r²SCAN. In r²SCAN, at that k-point, the undistorted cell's lowest empty orbital is 70% on P, 21% on Hg and 10% on Pb, counting only what lies within spheres about the atoms, which would miss much of it if it is s-like.", "No self-trapped electron was found. Held on a bonded pair of P that were 2.21 Å apart, it costs 0.26 eV more than a free electron at the conduction-band bottom, and is on the verge of spreading out. So the trapping energy is given as 0. A large polaron, wider than the cell, isn't ruled out.", "The remaining notes are on the crystal's structure and ground state.", "The crystal's relaxation moved far from the starting structure.", "Its volume ends 6% larger than in the measured structure from which it began, which is beyond the usual error.", "Spin–orbit coupling narrows the gap in r²SCAN little, if at all. In our tests on such compounds of Pb, Bi or Po, that gap was typically 20 to 30% narrower than HSE06's, which may itself be too wide."]}, "run_times": {"this_property": ["Our DFT code, r²SCAN single point (64 atoms, 8 k-points): 16 s on 16 vCPUs (AMD EPYC).", "Our DFT code, r²SCAN DFPT Γ-point phonons, permittivity and Born charges with their ground state (64 atoms, 18 k-points, further k-points of its own for the field's response): 14 min on 16 vCPUs (AMD EPYC).", "pydefect, finite-size charge corrections: 3 s on 4 vCPUs (AMD EPYC)."]}}